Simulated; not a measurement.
{"fragment": "cyclo[C(CH2CH3)(SiI3)CHCHCHCH]", "formula": "SiC7H9I3", "face": "CoSi₂(111)", "about": "Part of a network of reactions for the thermal atomic layer deposition of CoSi2 on itself. The slab was cut from the crystal at rev-vdW-DF2's lattice (a = 5.349 Å), and is 10.7 Å thick, with its lowest 50% of atoms held and Si outermost. In rev-vdW-DF2 it had the lowest surface energy of 18 endings of 9 low-index faces that aren't polar, each in its smallest cell, at chemical potentials midway between those of the film's equilibria with its two neighbouring solids. In rev-vdW-DF2's tests of this slab with Cl, CO and an adatom, a finer k-mesh than the energies' moved an energy of adsorption by up to 0.02 eV (1.6%), a wider cell (where the site was the same) by 0.01 eV (1.2%), and more held layers by 0.09 eV (7.5%), where the percentages are of those energies' mean size.", "method": "Plane-wave PAW DFT. rev-vdW-DF2 made the structures and vibrations, from starts that learned potentials proposed, and r²SCAN+rVV10, optB88-vdW and RPBE are single points on those structures. optB88-vdW is close kin to rev-vdW-DF2, so their agreement shows little, and RPBE has no dispersion, so it binds large fragments too weakly. A star marks what is adsorbed. Each fragment is alone in its cell on a clean face, where a film that grows is crowded and rough. Energies are electronic, with no zero-point energy unless they say so. The slab is Co48Si96, with its lowest 72 atoms held, in a cell of 1.49 nm² by 30 Å, with a dipole correction. Its k-mesh is 2×2 shifted for structures and 3×3 shifted for energies, which are extrapolated from a Gaussian smearing of 0.2 eV. Each energy had a search for lower electronic states. rev-vdW-DF2's also tested for a magnet, and the other methods have spin only where it found one. Free molecules and solids were relaxed in rev-vdW-DF2 too, in cells and meshes of their own, and each method has one cutoff for them and the slab. Atoms count as bonded within 1.22 times the sum of their covalent radii plus 0.1 Å, and hollows of different stacking aren't told apart. Wavenumbers are with the slab held still, so by the reduced mass the stretch of a bond to one of its atoms is too low, by up to about half where that atom is much the lighter.", "search": "The learned potential PET-MAD relaxed 112 starts, which were made by bringing the free molecule down onto the face, so a form that lies behind a barrier isn't among them. It then tried 96 changes to the lowest. Another learned potential relaxed 144 more starts. DFT relaxed 4 of the proposed structures.", "known_errors": ["Against 9 binding energies of H, O and small molecules on Ru, Rh and Ir, derived from measurements, the mean absolute error was 0.33 eV (29% of the mean size) in rev-vdW-DF2, 0.49 (43%) in r²SCAN+rVV10, 0.33 (29%) in optB88-vdW and 0.29 (25%) in RPBE. In rev-vdW-DF2, all of them were too strong. RPBE's error is mostly that of NH₃ and two alkanes, which it binds too weakly or not at all. In rev-vdW-DF2, 7 differences between them of over 0.2 eV (0.61 on average) were 25% off, and 100% had the right sign. So rev-vdW-DF2 missed our pass mark (0.2 eV and 25%, with differences under 50% off and 85% right in sign). Trends between faces are barely tested. No measured case had a halogen, a precursor or a large ligand, or was on Mo or a compound.", "A random 75 early fragments were searched again, about three times as hard and from another seed. In rev-vdW-DF2 that found a state over 0.1 eV lower (3% of a mean formation energy) in 6 of them, by at most 0.8 eV. The larger ones among them had had about 50 to 65 starts on PET-MAD, where later ones have 112."], "adsorption_energy_eV": {"reaction": "cyclo[C(CH2CH3)(SiI3)CHCHCHCH](g) → cyclo[C(CH2CH3)(SiI3)CHCHCHCH]*", "rev-vdW-DF2": -0.8, "r²SCAN+rVV10": -0.83, "optB88-vdW": -0.96, "RPBE": 0.33, "range": "1.29 eV, 177% of their mean size (0.16 eV without RPBE)", "signs": "differ, but only by RPBE's"}, "formation_energy_eV": {"reaction": "7 CH4(g) + SiH4(g) + 3 HI(g) → cyclo[C(CH2CH3)(SiI3)CHCHCHCH]* + 13 H2(g)", "rev-vdW-DF2": 4.2, "r²SCAN+rVV10": 5.04, "optB88-vdW": 3.93, "RPBE": 6.9, "range": "2.97 eV, 59% of their mean size (1.11 eV without RPBE)", "signs": "agree"}, "desorption": {"about": "Whole, by detailed balance with an ideal gas, assuming that every collision sticks with no barrier, on 15 sites a nm². It may react sooner. The adsorbate's atoms vibrate harmonically on a rigid slab, with imaginary modes and those under 50 cm⁻¹ raised to that, which understates the entropy of what is loosely bound.", "°C": [200, 300, 400], "rev-vdW-DF2_zero_point_change_on_adsorbing_eV": 0.01, "free_energy_of_adsorption_at_10_Pa_eV": {"rev-vdW-DF2": [0.66, 0.96, 1.24], "r²SCAN+rVV10": [0.63, 0.93, 1.22], "optB88-vdW": [0.51, 0.8, 1.09]}, "log10_rate_constant_per_s": {"rev-vdW-DF2": [10.6, 11.9, 12.8], "r²SCAN+rVV10": [10.3, 11.7, 12.6], "optB88-vdW": [8.9, 10.5, 11.6], "range": [1.7, 1.4, 1.2]}, "unbound_at_this_structure_or_too_weakly_bound_for_a_rate_in": ["RPBE"]}, "in_rev-vdW-DF2": {"bonded": "no bond to the slab", "bonds_to_the_slab_Å": "none, and the nearest contact is 3.04 Å", "own_bonds_Å": {"C1–C5": 1.53, "C5–C8": 1.54, "C8–Si9": 1.93, "Si9–I10": 2.5, "Si9–I11": 2.48, "Si9–I12": 2.46, "C8–C13": 1.5, "C13–C15": 1.36, "C15–C17": 1.45, "C8–C19": 1.49, "C17–C19": 1.36}, "bader_charge_e": 0.03, "bader_charges_e": {"C1": 0.04, "C5": 0.06, "C8": -0.6, "Si9": 1.83, "I10": -0.39, "I11": -0.45, "I12": -0.42, "C13": -0.07, "C15": -0.02, "C17": -0.03, "C19": -0.08}, "work_function_eV": {"clean": 5.15, "with_it": 4.72}, "largest_move_of_a_slab_atom_Å": 0.04, "wavenumbers_cm-1": "10 12 18 23 28 34 58 63 68 77 85 96 106 113 156 185 193 210 316 338 373 399 436 567 581 718 722 772 805 818 846 913 922 944 996 1007 1046 1055 1073 1158 1165 1260 1292 1305 1362 1368 1433 1441 1448 1455 1544 2938 2954 2976 3019 3021 3092 3106 3117 3137", "structure_Å": "C1 0.00 0.00 5.47; H2 0.73 0.49 6.12; H3 -0.01 0.54 4.51; H4 -0.99 0.10 5.93; C5 0.34 -1.48 5.26; H6 -0.41 -1.94 4.60; H7 0.30 -2.01 6.22; C8 1.74 -1.66 4.63; Si9 2.12 -3.54 4.39; I10 0.30 -4.59 3.04; I11 2.12 -4.69 6.58; I12 4.25 -4.00 3.23; C13 2.92 -1.19 5.42; H14 3.08 -1.44 6.47; C15 3.72 -0.44 4.62; H16 4.67 0.01 4.91; C17 3.12 -0.34 3.30; H18 3.54 0.21 2.47; C19 1.95 -1.05 3.29; H20 1.26 -1.15 2.46"}, "run_times": ["a search for a fragment's poses with the learned potential PET-MAD (164 atoms): 1,494 s on 16 vCPUs (AMD EPYC).", "relaxations with a learned potential, and not DFT (164 atoms): 34 s on one shared H100.", "rev-vdW-DF2 relaxation of a slab, 5 runs (144 to 164 atoms): 66 to 1,099 s each on 16 vCPUs (AMD EPYC, Intel Xeon).", "rev-vdW-DF2 single point on a slab, with a search for lower electronic states, 2 runs (144 atoms): 41 to 635 s each on 16 vCPUs (AMD EPYC).", "r²SCAN+rVV10 single point on a slab, with a search for lower electronic states, 2 runs (144 to 164 atoms): 256 to 1,173 s each on 16 vCPUs (AMD EPYC, Intel Xeon).", "optB88-vdW single point on a slab, with a search for lower electronic states, 2 runs (144 to 164 atoms): 76 to 122 s each on 16 vCPUs (AMD EPYC).", "RPBE single point on a slab, with a search for lower electronic states, 2 runs (144 to 164 atoms): 65 to 92 s each on 16 vCPUs (AMD EPYC).", "a run of the DFT code that needed more memory (164 atoms): 1,755 s on 16 vCPUs (Intel Xeon).", "rev-vdW-DF2 single point on a slab, with a search for lower electronic states (164 atoms): 362 s on 32 vCPUs (AMD EPYC).", "rev-vdW-DF2 force constants of an adsorbate by finite differences in the DFT code, 4 runs (164 atoms): 902 to 1,698 s each on 16 vCPUs (AMD EPYC, Intel Xeon)."]}